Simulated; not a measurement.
{"formula": "Co3Ir", "space_group": "Pnma", "property": "magnetic ground state among collinear orders", "method": {"name": "r²SCAN", "program": "dft", "known_error": "On metals of V to Ni other than oxides and halides in our tests, it told rightly whether a magnet has a net moment or is an antiferromagnet in 82 of 96, made strong magnets' net moments 14% too large on average, and gave moments to 13 of 22 that have no magnetic order. Its competing phases and elements may have used any of our builds. Put on one zero, their energies agreed within 0.13 meV per atom in nine of ten, but about one magnetic run in fifty ended in another state."}, "notes": ["The moments are spins alone, and a site's is that within a sphere whose radius is about 0.4 of its atom's shortest bond.", "A label such as Co1 counts that element's sites, in the structure's order.", "The values with spin–orbit coupling rest on a further run, with no atom moved and the spins started along c. All the others leave it out.", "Moments that are too large can reverse the polarisation's sign, as they do in iron.", "r²SCAN puts the magnetic metals Cr, Fe and Co too low in energy beside many of their compounds, so one that has been made can seem unstable, most of all where that element is among its competing phases.", "In our tests r²SCAN made most magnetic metals' net moments too large, a few by over half. A weak moment can be several times too large, and even a large one may not be real."], "caution": "Some of these results are doubtful; see the notes after them.", "values": {"magnetic_order": "ferromagnetic", "kind_of_order_is_decided_in_this_method": true, "net_moment_μB_per_formula_unit": 6.18, "magnetisation_T": 1.52, "site_moments_μB": {"Co1": 1.93, "Co2": 2.04, "Ir": 0.56}, "spin_polarisation_at_fermi_level_percent": -59, "with_spin_orbit": {"sizes_of_spin_moments_μB": {"Co": {"from": 1.92, "to": 2.03}, "Ir": 0.54}, "net_spin_moment_μB_per_formula_unit": 6.15}, "without_it_on_the_same_k_points": {"sizes_of_spin_moments_μB": {"Co": {"from": 1.92, "to": 2.04}, "Ir": 0.55}, "net_spin_moment_μB_per_formula_unit": 6.18}, "list_of_orders": [{"order": "parallel spins", "energy_meV_per_magnetic_atom": 0}, {"order": "spins opposed in half of the Co1–Co2 pairs at 2.50 Å, none of the Co2–Co2 pairs at 2.56 Å and none of the Co1–Co1 pairs at 2.56 Å", "energy_meV_per_magnetic_atom": 166}, {"order": "spins opposed in none of the Co1–Co2 pairs at 2.50 Å, 3/5 of the Co2–Co2 pairs at 2.56 Å and none of the Co1–Co1 pairs at 2.56 Å", "energy_meV_per_magnetic_atom": 222}, {"order": "spins opposed in all of the Co1–Co2 pairs at 2.50 Å, none of the Co2–Co2 pairs at 2.56 Å and none of the Co1–Co1 pairs at 2.56 Å", "energy_meV_per_magnetic_atom": 226}]}, "structure": {"cell": {"a": 4.485, "b": 8.284, "c": 5.098}, "sites": [["Co", "4c", 0.0783, 0.25, 0.1285], ["Co", "8d", 0.2454, 0.5048, 0.8704], ["Ir", "4c", 0.0737, 0.25, 0.6223]], "relaxed_in": "r²SCAN", "starting_structure": "a calculated one from the Alexandria database"}, "ground_state": {"method": "r²SCAN", "program": "dft", "energy_above_hull_meV_per_atom": 15}, "notes_on_the_results": {"notes": ["By their coarse meshes of k-points, the list's energies can be several meV off.", "The polarisation is averaged over about 0.1 eV, and is negative since it favours the minority spin.", "This is the lowest state found from 12 collinear starts. The list's distances and energies, per Co, are from rougher runs with fewer k-points, on the structure relaxed from parallel spins. With the two compared states relaxed and with the full k-points, the best other state lies 151 meV per Co higher. The list leaves out further states, from +246 up."]}}